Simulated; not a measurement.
{"formula": "Mg14CdZnO16", "space_group": "P4/mmm", "property": "band gap", "method": {"name": "HSE06, without phonons or spin–orbit coupling, but for the values that name the coupling", "program": "dft"}, "notes": ["Whether the gap is direct is left open, since the calculated cell is nearly 16 copies of a smaller one, whose bands it folds together."], "structure": {"cell": {"a": 8.503, "c": 4.259}, "sites": [["Mg", "2e", 0, 0.5, 0.5], ["Mg", "4k", 0.2526, 0.2526, 0.5], ["Mg", "4l", 0.2554, 0, 0], ["Mg", "4n", 0.2507, 0.5, 0], ["Cd", "1b", 0, 0, 0.5], ["Zn", "1d", 0.5, 0.5, 0.5], ["O", "1a", 0, 0, 0], ["O", "1c", 0.5, 0.5, 0], ["O", "2f", 0, 0.5, 0], ["O", "4j", 0.2499, 0.2499, 0], ["O", "4m", 0.265, 0, 0.5], ["O", "4o", 0.2495, 0.5, 0.5]], "relaxed_in": "r²SCAN", "starting_structure": "a calculated one from the Materials Project"}, "values": {"band_gap_eV": 4.56, "gap_type": null, "least_direct_gap_eV": null, "band_gap_with_spin_orbit_eV": 4.55}, "ground_state": {"method": "r²SCAN", "program": "dft", "energy_above_hull_meV_per_atom": 37, "band_gap_eV": 3.64, "magnetic_order": "none"}, "notes_on_the_results": {"notes": ["The gap with spin–orbit coupling is HSE06's, less the 0.01 eV that the coupling takes from the gap in r²SCAN on this structure."], "on_the_method": {"known_error": "In our tests on crystals other than halides to which it gave 4 to 6 eV, HSE06 missed 14 measured band gaps by 0.4 eV on average, nearly always too narrow, and 28 edges of absorption by as much, either way."}}, "run_times": {"this_property": ["HSE06 single point with band energies (32 atoms, 45 k-points, bands at 3 k-points): 39 s on 16 vCPUs (AMD EPYC).", "r²SCAN+SOC single point with band energies (32 atoms, 32 k-points, with a search for the band edges over many further k-points): 25 s on 16 vCPUs (AMD EPYC).", "Together these used 17 vCPU-minutes.", "Of these, the runs added for a study of the band edges with spin–orbit coupling (methods run: r²SCAN+SOC) used 6.7 vCPU-minutes.", "A calculation may also rest on runs that weren't added for it."]}}